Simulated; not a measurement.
{"material": "amorphous Hf₆₆Al₁₆Zr₁₂Lu₆ oxide", "family": "amorphous high-κ oxides", "design": {"base": "Hf", "second": "Zr", "second_percent": 12, "third": "Al", "third_percent": 16, "fourth": "Lu", "fourth_percent": 6, "nitrogen": 0}, "nominal_atomic_percent": {"Al": 5.54, "Hf": 22.84, "Lu": 2.08, "O": 65.4, "Zr": 4.15}, "method": "One cell of this glass, which learned potentials quenched from the melt and DFT then relaxed. One cell's values scatter about the glass's. Springs kept the hot anions from pairing. So fast a quench leaves more disorder than a real glass has, and the composition may really crystallise or unmix. VASP then calculated the cells in r²SCAN+rVV10 at one k-point, without spin. A cell counts as relaxed if no force is over 0.15 eV/Å. A learned potential proposes how the ions follow a strain or a field, and directions in which it slides are pinned. That can leave one cell's modulus a fifth too high. The moduli are Voigt's averages, an upper bound. Neighbours are counted within 1.32 times the cation's usual distance to its three nearest anions, and their means are over the cations. The mean bond length averages each kind of bond's median. The formation energy is from the elements' crystals and molecules, whose runs had their own cutoff and k-meshes, with no correction. The electrons' responses are plain r²SCAN's. The spectrum is of independent electrons on a finer mesh, with the empty bands raised by HSE06's shift. Tauc's line is fitted where α is 30,000 to 200,000 per cm, and no gap is given where it ends well below the cells' lowest transitions. The index is at 633 nm, from ε∞ in a finite field, with that spectrum's dispersion.", "check_against_measurements": {"summary": "Against measurements on dense films and bulk glasses of oxides and oxynitrides, this method's mean error, and its root-mean-square error in a change, were: density 1% low and 5% (45 cases); Young's modulus 18% low and 21% (29 cases); index 1% high and 3% (34 cases); dielectric constant κ 3% low and 37% (76 cases); Tauc gap 13% low and 23% (31 cases, and 1 with no value). Over amorphous materials of all sorts, they were 1% high and 2% for 50 bond lengths, and 1% high and 13% for 53 coordination numbers. No formation energy or thermal conductivity was compared.", "properties": {"density": {"bar": "met", "least_change_taken_as_resolved": "12%"}, "Young's modulus": {"bar": "missed, with an error in a change of 21% (23% among films), against a bar of 11% and 64% for predicting no change", "least_change_taken_as_resolved": "26%"}, "refractive index": {"bar": "missed, with an error in a change of 4.1% among films, against a bar of 3.5% and 19% for predicting no change", "least_change_taken_as_resolved": "7%"}, "dielectric constant κ": {"bar": "missed, with an error in a change of 37% (45% among films), against a bar of 15% and 90% for predicting no change", "least_change_taken_as_resolved": "57%"}, "Tauc gap": {"bar": "missed, with an error in a change of 23%, against a bar of 9% and 39% for predicting no change", "least_change_taken_as_resolved": "26%"}, "mean bond length": {"bar": "missed, with an error in a change of 2.7% among films, against a bar of 2% and 22% for predicting no change", "least_change_taken_as_resolved": "4%"}, "mean coordination number": {"bar": "missed, with an error in a change of 13% (15% among films), against a bar of 10% and 69% for predicting no change", "least_change_taken_as_resolved": "17%"}}}, "atoms_in_the_cell": {"Al": 6, "Hf": 23, "Lu": 2, "O": 66, "Zr": 4}, "density_g_per_cm3": 8.139, "youngs_modulus_gpa": 153.911, "mean_coordination": 6.086, "mean_bond_length_angstrom": 2.079, "formation_energy_ev_per_atom": -3.619, "bulk_modulus_gpa": 140.589, "shear_modulus_gpa": 58.408, "failures": [], "structure_from_the_learned_potential": {"cubic_cell_side_angstrom": 10.745, "positions_angstrom": {"Al": [[0.362, 9.305, 0.006], [9.445, 3.98, 2.849], [6.242, 7.087, 6.456], [8.981, 9.867, 2.044], [2.546, 1.49, 5.977], [1.158, 9.893, 5.792]], "Hf": [[7.51, 2.515, 4.444], [1.828, 8.64, 2.608], [3.574, 4.292, 10.492], [2.163, 9.536, 8.605], [0.553, 5.915, 1.33], [0.378, 7.202, 5.446], [5.059, 1.423, 9.097], [3.305, 6.749, 7.302], [1.891, 4.048, 7.148], [5.493, 10.621, 5.592], [2.692, 0.479, 0.642], [6.493, 5.471, 9.115], [5.699, 9.491, 1.951], [5.2, 3.498, 6.749], [10.135, 2.213, 6.335], [0.773, 2.256, 9.88], [2.144, 4.659, 3.925], [4.888, 7.119, 3.828], [4.476, 2.109, 3.112], [6.425, 8.695, 8.957], [8.066, 6.678, 3.208], [6.817, 3.01, 1.144], [8.751, 5.241, 6.557]], "Lu": [[8.442, 0.538, 9.609], [8.441, 9.766, 6.502]], "O": [[2.273, 9.197, 0.392], [3.033, 2.32, 10.223], [0.38, 8.02, 1.334], [1.249, 6.556, 3.28], [5.34, 8.727, 0.047], [9.334, 5.59, 1.93], [9.556, 2.444, 9.641], [6.543, 5.108, 6.972], [3.234, 7.878, 9.066], [6.22, 9.16, 6.804], [0.364, 8.566, 9.165], [4.48, 7.404, 5.8], [8.543, 5.071, 8.632], [7.302, 0.482, 5.143], [8.202, 3.175, 6.243], [10.501, 4.144, 6.733], [3.378, 2.51, 7.223], [3.866, 0.961, 4.818], [8.897, 3.033, 1.418], [1.884, 8.153, 6.965], [9.682, 2.559, 4.178], [6.722, 1.902, 10.325], [0.851, 0.856, 5.241], [10.341, 9.082, 6.007], [6.539, 1.856, 2.777], [1.071, 0.161, 9.811], [5.595, 1.398, 7.167], [10.35, 6.561, 7.234], [1.97, 10.644, 2.585], [10.168, 6.261, 10.344], [4.888, 5.853, 10.431], [0.617, 4.095, 10.744], [1.771, 5.757, 5.801], [1.612, 8.762, 4.546], [5.194, 3.659, 8.953], [9.457, 6.177, 4.791], [1.033, 1.63, 1.08], [9.996, 0.213, 2.928], [5.392, 7.03, 8.112], [5.53, 3.016, 4.803], [8.878, 8.406, 3.031], [9.206, 0.797, 7.392], [7.264, 4.673, 0.105], [2.386, 10.627, 6.889], [2.601, 5.083, 8.76], [0.939, 2.293, 7.822], [9.573, 10.043, 0.362], [4.81, 3.414, 1.331], [7.96, 7.257, 7.035], [5.335, 9.388, 3.982], [2.691, 2.843, 2.964], [6.39, 10.645, 9.167], [6.31, 7.424, 2.34], [3.691, 10.712, 9.473], [8.425, 9.264, 8.62], [4.447, 0.486, 1.728], [7.792, 4.317, 3.517], [3.73, 8.068, 2.27], [1.837, 3.119, 5.3], [3.845, 4.881, 6.543], [3.917, 5.445, 3.578], [7.351, 10.304, 1.617], [2.563, 5.806, 0.799], [7.466, 7.182, 9.774], [0.492, 4.129, 2.766], [6.687, 6.707, 4.753]], "Zr": [[3.779, 7.45, 0.201], [0.614, 1.531, 3.08], [9.271, 4.356, 10.449], [9.408, 7.367, 8.806]]}}, "structure_relaxed_by_dft": {"cubic_cell_side_angstrom": 10.72, "positions_angstrom": {"Al": [[0.355, 9.288, 10.718], [9.421, 3.956, 2.84], [6.219, 7.04, 6.441], [8.983, 9.815, 2.063], [2.54, 1.492, 5.98], [1.194, 9.835, 5.807]], "Hf": [[7.493, 2.476, 4.435], [1.817, 8.633, 2.595], [3.58, 4.284, 10.49], [2.163, 9.518, 8.599], [0.552, 5.901, 1.318], [0.355, 7.182, 5.389], [5.036, 1.433, 9.08], [3.283, 6.736, 7.282], [1.875, 4.053, 7.134], [5.454, 10.598, 5.599], [2.69, 0.49, 0.648], [6.473, 5.452, 9.101], [5.682, 9.487, 1.946], [5.188, 3.493, 6.734], [10.117, 2.195, 6.328], [0.782, 2.258, 9.854], [2.143, 4.658, 3.92], [4.881, 7.127, 3.82], [4.469, 2.111, 3.12], [6.389, 8.675, 8.939], [8.029, 6.623, 3.173], [6.809, 3.019, 1.171], [8.725, 5.224, 6.534]], "Lu": [[8.418, 0.55, 9.582], [8.411, 9.71, 6.478]], "O": [[2.262, 9.184, 0.386], [3.03, 2.314, 10.198], [0.376, 8.0, 1.315], [1.236, 6.545, 3.268], [5.332, 8.701, 0.057], [9.31, 5.547, 1.889], [9.543, 2.467, 9.594], [6.526, 5.108, 6.943], [3.236, 7.864, 9.041], [6.165, 9.14, 6.806], [0.363, 8.549, 9.131], [4.47, 7.383, 5.789], [8.522, 5.076, 8.606], [7.272, 0.468, 5.13], [8.166, 3.166, 6.225], [10.471, 4.127, 6.714], [3.376, 2.514, 7.221], [3.846, 0.967, 4.804], [8.888, 3.007, 1.406], [1.879, 8.172, 6.928], [9.649, 2.544, 4.163], [6.697, 1.923, 10.308], [0.859, 0.84, 5.262], [10.322, 9.06, 5.968], [6.507, 1.832, 2.778], [1.058, 0.17, 9.793], [5.58, 1.397, 7.144], [10.315, 6.548, 7.183], [1.998, 10.635, 2.584], [10.16, 6.245, 10.308], [4.882, 5.844, 10.414], [0.629, 4.089, 0.003], [1.757, 5.754, 5.793], [1.618, 8.739, 4.523], [5.183, 3.66, 8.928], [9.427, 6.107, 4.747], [1.024, 1.636, 1.084], [10.01, 0.183, 2.938], [5.369, 6.997, 8.095], [5.52, 3.01, 4.792], [8.896, 8.341, 3.034], [9.181, 0.786, 7.379], [7.244, 4.671, 0.113], [2.428, 10.608, 6.884], [2.597, 5.084, 8.741], [0.948, 2.278, 7.795], [9.545, 10.018, 0.373], [4.801, 3.428, 1.331], [7.936, 7.26, 6.993], [5.31, 9.364, 3.976], [2.688, 2.861, 2.944], [6.356, 10.63, 9.147], [6.3, 7.411, 2.324], [3.682, 10.682, 9.458], [8.392, 9.24, 8.612], [4.442, 0.494, 1.718], [7.735, 4.281, 3.444], [3.723, 8.066, 2.263], [1.838, 3.109, 5.289], [3.827, 4.87, 6.523], [3.911, 5.445, 3.556], [7.354, 10.282, 1.675], [2.566, 5.789, 0.81], [7.448, 7.162, 9.744], [0.486, 4.118, 2.778], [6.674, 6.678, 4.736]], "Zr": [[3.766, 7.433, 0.213], [0.634, 1.537, 3.082], [9.246, 4.356, 10.425], [9.389, 7.348, 8.775]]}}, "run_times": ["melt and quench on the learned potential PET-MAD-S 1.6 (with VASP's single points, to correct its pressure), 6 runs (99 to 101 atoms): 4,344 to 6,526 s each on 4 vCPUs (AMD EPYC, Intel Xeon).", "r²SCAN+rVV10 relaxation in VASP, 6 runs (99 to 101 atoms): 496 to 7,147 s each on 16 vCPUs (AMD EPYC, Intel Xeon).", "r²SCAN response to a field in VASP, 3 runs (99 to 101 atoms): 2,270 to 3,208 s each on 16 vCPUs (AMD EPYC).", "r²SCAN+rVV10 force constants in VASP, 3 runs (99 to 101 atoms): 849 to 1,330 s each on 16 vCPUs (AMD EPYC).", "r²SCAN+rVV10 elastic constants in VASP, 5 runs (99 to 101 atoms): 941 to 1,805 s each on 16 vCPUs (AMD EPYC, Intel Xeon).", "HSE06 levels in VASP, 3 runs (99 to 101 atoms): 314 to 526 s each on 16 vCPUs (AMD EPYC).", "r²SCAN optical spectrum in VASP, 3 runs (99 to 101 atoms): 958 to 1,015 s each on 16 vCPUs (AMD EPYC)."]}